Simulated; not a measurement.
{"formula": "Zr5Co4Zn", "space_group": "P4/mmm", "property": "plasma frequency and Fermi velocity", "method": {"name": "r²SCAN", "program": "The DFT code and BoltzTraP2 26.3.1", "known_error": "In our tests on 28 metals, its plasma frequencies missed the measured ones by 13% in the median and were mostly too high, most of all in the magnets Fe and FeSn, at 1.7 and 2.6 times the measured."}, "notes": ["BoltzTraP2 interpolated the bands from 1095 irreducible k-points. The sums over the Fermi surface are at 300 K, without spin–orbit coupling. The plasma frequency is Drude's, unscreened. All electrons are taken to have one mean free path λ, which isn't calculated. Correlations that make electrons heavier are left out.", "These are the figures of the magnetic order that is given, and can change much with that order.", "The remaining notes are on the crystal's structure and ground state.", "r²SCAN puts the magnetic metals Cr, Fe and Co too low in energy beside many of their compounds, so one that has been made can seem unstable, most of all where that element is among its competing phases.", "r²SCAN can give a metal moments that are too large, or that the real one lacks, and can choose the wrong order."], "structure": {"cell": {"a": 3.22, "c": 16.311}, "sites": [["Zr", "1a", 0, 0, 0], ["Zr", "2g", 0, 0, 0.1964], ["Zr", "2g", 0, 0, 0.3929], ["Co", "2h", 0.5, 0.5, 0.0978], ["Co", "2h", 0.5, 0.5, 0.2954], ["Zn", "1d", 0.5, 0.5, 0.5]], "relaxed_in": "r²SCAN", "starting_structure": "a calculated one from the Alexandria database"}, "values": {"plasma_frequency_eV": 2.67, "rms_fermi_velocity_1e5_m_per_s": 3.39, "resistivity_times_mean_free_path_1e-16_ohm_m2": 26.6, "lowest_plasma_frequency_eV": 1.2, "highest_plasma_frequency_eV": 3.15, "resistivity_times_mean_free_path_along_best_axis_1e-16_ohm_m2": 19.4, "resistivity_times_mean_free_path_along_worst_axis_1e-16_ohm_m2": 104}, "ground_state": {"method": "r²SCAN", "program": "dft", "energy_above_hull_meV_per_atom": 7, "magnetic_order": "antiferromagnetic"}, "notes_on_the_results": {"notes": ["The plasma frequency is 3.15 eV in the ab plane and 1.20 along c, with a root mean square of 2.67. On their own k-mesh, these sums have 0.40 states per eV and atom at the Fermi level.", "The resistivity times λ is 19.4 × 10⁻¹⁶ Ω m² in the ab plane and 104 along c, with a harmonic mean of 26.6."]}, "run_times": {"this_property": ["r²SCAN single point with band energies, 13 runs (20 atoms, 242 k-points, spin-polarised): from 26 s (bands at 36 k-points) to 2.2 min (bands at 320 k-points) on 16 vCPUs (AMD EPYC), summing to 19 min.", "BoltzTraP2, band interpolation and Boltzmann transport, 5 runs (20 atoms, 24 bands): from 4 s (36 irreducible k-points) to 14 s (1,095 irreducible k-points) on 4 vCPUs (Intel Xeon), summing to 36 s.", "Together these used 5.2 vCPU-hours."]}}